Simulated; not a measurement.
{"formula": "MnZr(BO3)2", "space_group": "R-3", "property": "Bader charges", "method": {"name": "r²SCAN+U (U = 1.7 eV on Mn), with Bader's analysis of the density", "program": "our DFT code", "known_error": "In our tests on over 100 crystals, our DFT code's and VASP's mean charges of an element differed by 0.01 e in the median, and by about 0.3 e at most, in perchlorates, where our DFT code's match a calculation with all the electrons."}, "notes": ["A Bader charge is not an oxidation state: in a salt it's usually smaller, and in an alloy it also counts how the atoms share the space.", "Our own script averages the atoms' charges, and gives any maximum of the density on a bond between two like atoms of a non-metal or metalloid to those atoms.", "The remaining notes are on the crystal's structure and ground state.", "In our tests on oxides of divalent Mn or Ni, the gap in r²SCAN with a U was mostly too narrow, by up to 1.8 eV.", "r²SCAN+U can choose the wrong magnetic order, or give one to a crystal that really has none."], "structure": {"cell": {"a": 4.829, "c": 15.471}, "sites": [["Mn", "3a", 0, 0, 0], ["Zr", "3b", 0, 0, 0.5], ["B", "6c", 0, 0, 0.2487], ["O", "18f", 0.0137, 0.2917, 0.2478]], "relaxed_in": "r²SCAN+U (U = 1.7 eV on Mn)", "starting_structure": "a calculated one from the Open Quantum Materials Database"}, "values": {"mean_charges_e": {"Mn": 1.61, "Zr": 2.76, "B": 2.42, "O": -1.54}, "mean_basin_volumes_Å3": {"Mn": 10.1, "Zr": 10.0, "B": 1.5, "O": 13.5}}, "ground_state": {"method": "r²SCAN+U", "program": "our DFT code", "energy_above_hull_meV_per_atom": 9, "magnetic_order": "antiferromagnetic"}, "run_times": {"this_property": ["Our DFT code, r²SCAN+U single point with Bader charges (20 atoms, 256 k-points, spin-polarised): 33 s on 16 vCPUs (AMD EPYC)."]}}